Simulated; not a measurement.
{"formula": "Si", "space_group": "Cmcm", "property": "electronic permittivity and Born charges", "method": {"name": "HSE06 perturbation theory, with the ions held, on the structure from r²SCAN", "program": "dft", "known_error": "In our tests of HSE06 on 19 crystals without moments, the electronic permittivity was typically 2% from the measured one, and at worst 35% too low."}, "notes": ["The structure's stability wasn't tested in HSE06."], "caution": "Some of these results are doubtful; see the notes after them.", "values": {"electronic_permittivity": null, "refractive_index": null, "principal_refractive_indices": null, "birefringence": null, "reflectance_below_the_gap": null, "electronic_polarisability_Å3_per_formula_unit": null, "electronic_permittivity_tensor": null, "born_charges_e": null}, "structure": {"cell": {"a": 3.83, "b": 10.719, "c": 12.685}, "sites": [["Si", "8f", 0, 0.0287, 0.0906], ["Si", "8f", 0, 0.2427, 0.0549], ["Si", "8f", 0, 0.4287, 0.1573]], "relaxed_in": "r²SCAN", "starting_structure": "a calculated one from the Materials Project"}, "ground_state": {"method": "r²SCAN", "program": "dft", "energy_above_hull_meV_per_atom": 110, "magnetic_order": "none"}, "notes_on_the_results": {"notes": ["The numbers that follow are only as calculated, and are too unsure to count as results. The response to a field didn't converge with the k-points of our usual mesh, and no finer one was run.", "Electronic permittivity ε∞, with the ions held: 10.15 along a, 11.49 along b and 9.11 along c, with a mean of 10.25. Well below the gap and above the vibrations, the mean gives a refractive index of 3.202, and the birefringence is 0.372.", "Born charges in e, as means over directions: Si1 −0.08 (principal values −0.53, +0.09 and +0.20), Si2 −0.08 (principal values −0.39, −0.06 and +0.21), Si3 +0.16 (principal values −0.32, −0.04 and +0.83).", "Where the gap without exact exchange is narrow or closed, as it is here, HSE06's electronic permittivity can be far off.", "The remaining notes are on the crystal's structure and ground state.", "Another structure of this formula, a measured one (COD 4104917) in space group Fd-3m, lies 110 meV per atom below the crystal.", "At its size, the gap in r²SCAN is typically 20 to 40% too narrow, by our tests, and can be under half the real one."]}, "run_times": {"this_property": ["HSE06 single point (12 atoms, 40 k-points): 2.0 min on 16 vCPUs (AMD EPYC).", "HSE06 DFPT permittivity and Born charges with their ground state (12 atoms, 40 k-points): 39 min on 16 vCPUs (Intel Xeon).", "Together these used 11 vCPU-hours."]}}